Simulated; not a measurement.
{"formula": "Ca2GaSbP", "space_group": "P2_1/m", "property": "Bader charges", "method": {"name": "r²SCAN+rVV10, with Bader's analysis of the density", "program": "our DFT code", "known_error": "In our tests on over 100 crystals, our DFT code's and VASP's mean charges of an element differed by 0.01 e in the median, and by about 0.3 e at most, in perchlorates, where our DFT code's match a calculation with all the electrons."}, "notes": ["A Bader charge is not an oxidation state: in a salt it's usually smaller, and in an alloy it also counts how the atoms share the space.", "Our own script averages the atoms' charges, and gives any maximum of the density on a bond between two like atoms of a non-metal or metalloid to those atoms.", "Electrons between the atoms, as in an electride, count as an atom's unless the density has a maximum there.", "The values leave out spin–orbit coupling."], "values": {"mean_charges_e": {"Ca": 1.42, "Ga": -0.06, "Sb": -1.12, "P": -1.67}, "mean_basin_volumes_Å3": {"Ca": 15.1, "Ga": 23.5, "Sb": 45.5, "P": 33.9}}, "structure": {"cell": {"a": 7.174, "b": 4.201, "c": 9.226, "beta": 106.69}, "sites": [["Ca", "2e", 0.2109, 0.25, 0.3914], ["Ca", "2e", 0.2184, 0.25, 0.9774], ["Ga", "2e", 0.4959, 0.25, 0.7846], ["Sb", "2e", 0.7281, 0.25, 0.3238], ["P", "2e", 0.8241, 0.25, 0.8186]], "relaxed_in": "r²SCAN+rVV10", "starting_structure": "a calculated one from the Alexandria database"}, "ground_state": {"method": "r²SCAN+rVV10", "program": "our DFT code", "energy_above_hull_meV_per_atom": 120, "magnetic_order": "none"}, "run_times": {"this_property": ["Our DFT code, r²SCAN+rVV10 single point with Bader charges (10 atoms, 320 k-points): 14 s on 16 vCPUs (AMD EPYC)."]}}